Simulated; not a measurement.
{"material": "ZrCr₂ on H-terminated diamond(001)", "family": "contacts to diamond", "design": {"semiconductor": "diamond", "face": "(001)", "contact": "ZrCr2", "termination": "H"}, "name": "ZrCr₂ on H-terminated diamond(001)", "semiconductor": "diamond", "semiconductor_face": "(001)", "contact": "ZrCr2", "contact_structure": "relaxed from COD 1524738", "contact_space_group": "Fd-3m", "spin": "none, so any magnetic order is left out", "terminating_element": "H", "segregated_element": null, "method": "Periodic cells of alternating semiconductor and contact, each with two interfaces and its own orientation of the contact, which takes the strain. The learned potential PET-MAD chose each cell's endings and arrangement. Our DFT code then relaxed all but the semiconductor's middle in r²SCAN (PAW, 480 eV). A barrier joins r²SCAN's Fermi level to the bulk's HSE06 band edges through the electrostatic potential in that middle, with spin–orbit coupling in the valence edge. It and the interface energy are means of the cell's two interfaces. The interface energy is against the bulk semiconductor and the strained contact, whose strain energy is the learned potential's, at the chemical potentials given, which are in the middle of any range that is left free, and against the pure element for any added atoms. That with no reservoir has each cell at the potentials that favour it least, of those that the two crystals allow. A relaxation has settled once its forces are under 0.12 eV/Å and the next step promises under 0.03 eV, or once they are under 0.35 eV/Å and two steps have gained under 0.03 eV.", "check_against_measurements": {"summary": "This method failed its comparison with measurements on such contacts. Against published hole barriers of 38 contacts on bare or terminated diamond, it was 0.62 eV off (root mean square), and 0.31 eV too high on average. The difference between two contacts or terminations was 0.66 eV off, which ties with the 0.67 eV of predicting none. Compounds and interface energies are unchecked. That comparison came before terminated faces were made to keep their order, and a rerun of most of those cases was no better. The calculated gap is 5.30 eV, against a measured 5.47 (as quoted by Baumann and Nemanich, Journal of Applied Physics 83, 2072, 1998). So these values are this method's, and aren't known to be a real contact's.", "properties": {}}, "notes": ["with one cell, the barrier is that of the arrangement found, and another search could give a different one", "every interface is clean and at 0 K; the search lets the outer 3 to 4 Å of each crystal mix, which for a reactive metal can take up most or all of the contact, as that may be only 11 Å thick", "the search is short and can miss the lowest arrangement, and the barriers have no image lowering or band bending", "the k-mesh is shifted to leave out the zone's centre, so states at a band's very edge aren't sampled; a negative barrier means that the Fermi level lies in the band, and its size is rough", "VASP supplied the band edges' small steps from the k-mesh to the true extrema, and the spin–orbit shift", "each face has one terminating atom for each of its outer atoms, and the search favoured arrangements that keep that layer on it under the contact"], "electron_barrier_eV": 3.49, "hole_barrier_eV": 1.8, "hse06_band_gap_eV": 5.3, "interface_energy_J_per_m2": 2.7, "interface_energy_with_no_reservoir_J_per_m2": 2.7, "values_are": "means over the cells", "cells_without_a_result": 0, "barrier_standard_error_eV": 0.14, "barrier_standard_error_is": "from the 0.14 eV by which such a contact's cells usually scatter", "chemical_potentials_against_the_elements_eV": {"C": 0.0, "Zr": 0.0, "Cr": 0.0}, "cells": [{"contact_face": "(100)", "contact_strains_percent": [0.2, 0.2], "area_angstrom2": 25.4, "formula": "C84H8Cr16Zr9", "electron_barrier_eV": 3.49, "hole_barrier_eV": 1.8, "interface_energy_J_per_m2": 2.7, "k_mesh": [6, 6, 1], "largest_force_eV_per_angstrom": 0.25, "relaxation_settled": true, "thickest_mixed_layer_angstrom": 0.0, "contact_atoms": 25, "contact_atoms_over_3.6_angstrom_from_the_semiconductors": 23, "structure_from_the_learned_potential": {"lattice_angstrom": [[5.035, 0.0, 0.0], [0.0, 5.035, 0.0], [1.301, 1.224, 37.838]], "species": ["Cr", "Cr", "Zr", "Cr", "Cr", "Zr", "H", "H", "H", "H", "C", "C", "C", "C", "C", "C", "C", "C", "C", "C", "C", "C", "C", "C", "C", "C", "C", "C", "C", "C", "C", "C", "C", "C", "C", "C", "C", "C", "C", "C", "C", "C", "C", "C", "C", "C", "C", "C", "C", "C", "C", "C", "C", "C", "C", "C", "C", "C", "C", "C", "C", "C", "C", "C", "C", "C", "C", "C", "C", "C", "C", "C", "C", "C", "C", "C", "C", "C", "C", "C", "C", "C", "C", "C", "C", "C", "C", "C", "C", "C", "C", "C", "C", "C", "H", "H", "H", "H", "Zr", "Cr", "Cr", "Zr", "Cr", "Cr", "Zr", "Cr", "Cr", "Zr", "Cr", "Cr", "Zr", "Cr", "Cr", "Zr", "Cr", "Cr", "Zr"], "cartesian_positions_angstrom": [[3.681, 2.536, -15.413], [1.27, 2.537, -15.409], [2.477, 0.019, -14.443], [-0.05, 3.536, -13.657], [-0.048, 1.496, -13.637], [2.474, 2.534, -12.751], [-0.006, 3.751, -10.734], [-0.012, 1.277, -10.73], [2.523, 3.857, -10.688], [2.518, 1.174, -10.693], [-0.004, 3.323, -9.721], [-0.008, 1.707, -9.718], [2.506, 1.698, -9.716], [2.514, 3.329, -9.712], [3.77, 1.349, -8.912], [3.776, 3.683, -8.909], [1.248, 1.351, -8.903], [1.251, 3.68, -8.907], [3.775, -0.001, -8.099], [1.262, -0.004, -8.094], [3.776, 2.516, -7.92], [1.258, 2.517, -7.915], [2.521, 0.001, -7.17], [-0.003, -0.003, -7.172], [5.034, 2.517, -7.063], [2.518, 2.517, -7.065], [2.519, 1.243, -6.226], [5.035, 1.24, -6.229], [5.039, 3.792, -6.226], [2.517, 3.792, -6.228], [1.261, 3.792, -5.336], [3.777, 3.792, -5.34], [1.258, 1.243, -5.34], [3.778, 1.244, -5.337], [3.777, 2.518, -4.455], [1.259, 2.516, -4.456], [1.259, 0.001, -4.442], [3.777, -0.001, -4.443], [2.518, 2.518, -3.561], [2.518, 0.0, -3.561], [0.0, 2.518, -3.561], [0.0, 0.0, -3.561], [2.518, 3.777, -2.67], [2.518, 1.259, -2.67], [0.0, 3.777, -2.67], [0.0, 1.259, -2.67], [3.777, 1.259, -1.78], [3.777, 3.777, -1.78], [1.259, 1.259, -1.78], [1.259, 3.777, -1.78], [3.777, 2.518, -0.89], [3.777, 5.036, -0.89], [1.259, 2.518, -0.89], [1.259, 5.036, -0.89], [0.0, 0.0, 0.0], [0.0, 2.518, 0.0], [2.518, 0.0, 0.0], [2.518, 2.518, 0.0], [0.0, 1.259, 0.89], [0.0, 3.777, 0.89], [2.518, 1.259, 0.89], [2.518, 3.777, 0.89], [1.259, 3.777, 1.78], [1.259, 1.259, 1.78], [3.777, 3.777, 1.78], [3.777, 1.259, 1.78], [1.259, 0.0, 2.67], [1.259, 2.518, 2.67], [3.777, 0.0, 2.67], [3.777, 2.518, 2.67], [2.518, 2.518, 3.561], [2.518, 0.0, 3.561], [5.036, 2.518, 3.561], [5.036, 0.0, 3.561], [2.511, 3.776, 4.45], [0.013, 3.777, 4.451], [2.513, 1.259, 4.452], [0.009, 1.258, 4.45], [3.78, 3.778, 5.293], [3.78, 1.258, 5.3], [1.263, 3.773, 5.391], [1.259, 1.256, 5.388], [3.779, 2.521, 6.145], [3.779, 5.033, 6.148], [1.259, 2.514, 6.315], [1.263, 5.033, 6.315], [2.61, 0.003, 7.132], [4.948, 0.009, 7.13], [4.946, 2.516, 7.13], [2.609, 2.515, 7.128], [4.588, 3.781, 7.928], [2.956, 3.776, 7.939], [4.589, 1.262, 7.942], [2.973, 1.26, 7.936], [0.074, 3.78, 8.907], [2.433, 3.778, 8.918], [5.019, 1.262, 8.955], [2.546, 1.26, 8.95], [3.788, 3.771, 10.999], [4.804, 1.258, 11.898], [2.767, 1.255, 11.895], [1.272, 3.77, 12.691], [3.786, 2.562, 13.662], [3.787, 4.977, 13.664], [1.268, 1.253, 14.453], [5.057, 3.77, 15.37], [2.514, 3.772, 15.37], [3.784, 1.254, 16.268], [1.265, -0.006, 17.143], [1.265, 2.51, 17.145], [3.782, 3.771, 18.043], [2.518, 1.252, 18.947], [5.04, 1.253, 18.951], [1.263, 3.769, 19.82], [3.779, 2.496, 20.723], [3.78, 0.006, 20.721], [1.261, 1.249, 21.634]]}, "structure_relaxed_in_r2scan": {"lattice_angstrom": [[5.035, 0.0, 0.0], [0.0, 5.035, 0.0], [1.294, 1.246, 38.144]], "species": ["Cr", "Cr", "Zr", "Cr", "Cr", "Zr", "H", "H", "H", "H", "C", "C", "C", "C", "C", "C", "C", "C", "C", "C", "C", "C", "C", "C", "C", "C", "C", "C", "C", "C", "C", "C", "C", "C", "C", "C", "C", "C", "C", "C", "C", "C", "C", "C", "C", "C", "C", "C", "C", "C", "C", "C", "C", "C", "C", "C", "C", "C", "C", "C", "C", "C", "C", "C", "C", "C", "C", "C", "C", "C", "C", "C", "C", "C", "C", "C", "C", "C", "C", "C", "C", "C", "C", "C", "C", "C", "C", "C", "C", "C", "C", "C", "C", "C", "H", "H", "H", "H", "Zr", "Cr", "Cr", "Zr", "Cr", "Cr", "Zr", "Cr", "Cr", "Zr", "Cr", "Cr", "Zr", "Cr", "Cr", "Zr", "Cr", "Cr", "Zr"], "cartesian_positions_angstrom": [[3.703, 2.519, -15.573], [1.262, 2.519, -15.571], [2.483, 0.002, -14.641], [-0.038, 3.594, -13.875], [-0.036, 1.425, -13.864], [2.483, 2.519, -12.943], [-0.005, 3.752, -10.74], [-0.005, 1.293, -10.733], [2.512, 3.807, -10.715], [2.512, 1.22, -10.721], [-0.006, 3.332, -9.727], [-0.004, 1.712, -9.719], [2.512, 1.7, -9.724], [2.511, 3.322, -9.719], [3.771, 1.352, -8.911], [3.772, 3.684, -8.914], [1.254, 1.349, -8.908], [1.252, 3.683, -8.912], [3.768, -0.001, -8.105], [1.256, -0.003, -8.102], [3.771, 2.519, -7.917], [1.261, 2.517, -7.916], [2.514, -0.002, -7.175], [-0.007, -0.002, -7.179], [5.034, 2.517, -7.07], [2.516, 2.517, -7.064], [2.515, 1.244, -6.228], [5.035, 1.246, -6.233], [5.032, 3.788, -6.23], [2.515, 3.79, -6.226], [1.254, 3.791, -5.338], [3.775, 3.793, -5.338], [1.256, 1.243, -5.34], [3.777, 1.244, -5.342], [3.777, 2.516, -4.458], [1.259, 2.516, -4.457], [1.259, -0.0, -4.444], [3.776, 0.002, -4.444], [2.518, 2.518, -3.561], [2.518, 0.0, -3.561], [0.0, 2.518, -3.561], [0.0, 0.0, -3.561], [2.518, 3.777, -2.67], [2.518, 1.259, -2.67], [0.0, 3.777, -2.67], [0.0, 1.259, -2.67], [3.777, 1.259, -1.78], [3.777, 3.777, -1.78], [1.259, 1.259, -1.78], [1.259, 3.777, -1.78], [3.777, 2.518, -0.89], [3.777, 5.036, -0.89], [1.259, 2.518, -0.89], [1.259, 5.036, -0.89], [0.0, 0.0, 0.0], [0.0, 2.518, 0.0], [2.518, 0.0, 0.0], [2.518, 2.518, 0.0], [0.0, 1.259, 0.89], [0.0, 3.777, 0.89], [2.518, 1.259, 0.89], [2.518, 3.777, 0.89], [1.259, 3.777, 1.78], [1.259, 1.259, 1.78], [3.777, 3.777, 1.78], [3.777, 1.259, 1.78], [1.259, 0.0, 2.67], [1.259, 2.518, 2.67], [3.777, 0.0, 2.67], [3.777, 2.518, 2.67], [2.518, 2.518, 3.561], [2.518, 0.0, 3.561], [5.036, 2.518, 3.561], [5.036, 0.0, 3.561], [2.509, 3.776, 4.45], [0.01, 3.777, 4.449], [2.507, 1.259, 4.45], [0.006, 1.258, 4.45], [3.777, 3.776, 5.292], [3.774, 1.259, 5.29], [1.259, 3.777, 5.395], [1.257, 1.26, 5.398], [3.774, 2.518, 6.141], [3.776, 5.034, 6.14], [1.257, 2.521, 6.324], [1.257, 5.034, 6.323], [2.607, 0.002, 7.131], [4.943, -0.0, 7.132], [4.942, 2.517, 7.132], [2.606, 2.516, 7.133], [4.582, 3.775, 7.94], [2.962, 3.778, 7.939], [4.588, 1.259, 7.945], [2.968, 1.258, 7.943], [0.034, 3.775, 8.934], [2.477, 3.778, 8.935], [5.013, 1.258, 8.957], [2.547, 1.26, 8.956], [3.779, 3.77, 11.151], [4.863, 1.254, 12.077], [2.69, 1.252, 12.074], [1.261, 3.769, 12.846], [3.778, 2.548, 13.777], [3.778, 4.99, 13.778], [1.261, 1.252, 14.608], [5.041, 3.769, 15.511], [2.516, 3.769, 15.51], [3.778, 1.252, 16.406], [1.26, -0.008, 17.281], [1.26, 2.51, 17.282], [3.778, 3.77, 18.174], [2.518, 1.252, 19.068], [5.037, 1.252, 19.068], [1.26, 3.769, 19.942], [3.778, 2.506, 20.84], [3.778, -0.003, 20.838], [1.26, 1.25, 21.74]]}}], "run_times": ["structure search with the learned potential PET-MAD (117 atoms): 969 s on 16 vCPUs (AMD EPYC).", "r²SCAN relaxation in our DFT code (117 atoms): 333 s on 16 vCPUs (AMD EPYC).", "r²SCAN single point in our DFT code (117 atoms): 167 s on 16 vCPUs (AMD EPYC)."]}